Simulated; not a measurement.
{"property": "adsorption energy beyond DFT", "adsorbate": "MeNH2", "adsorbate_name": "methylamine", "adsorbate_formula": "CH5N", "surface": "bare Cu(111)", "series": ["Adsorption of ammonia and the methylamines on bare Cu(111), changing the number of methyl groups", "Adsorption of ammonia and the primary amines, RNH2, on bare Cu(111), changing the group R", "Adsorption of MeNH2 on the close-packed faces of bare metals, changing the metal", "Adsorption of MeNH2 on the metals, nitrides and oxides that meet in selective deposition, changing the surface"], "definition": "The energy of the slab with one adsorbate, less those of the relaxed clean slab and the free adsorbate, so that a negative one means binding. It has no zero-point, thermal or spin–orbit term.", "slab": "The slab was cut from the bulk crystal, with 4 atomic layers. The lowest 2 are held at the bulk's places. Its cell has 64 Cu, and one adsorbate on one side, which is 1.14 per nm².", "structures": "A value beyond DFT is from single points on r²SCAN+rVV10's lattice and structures, and not at its own minimum. The structure with the adsorbate is the lowest found in which it stays whole, from poses that learned potentials proposed. Its N is bonded to 1 Cu of the surface.", "methods": {"RPA": "Exact exchange and the RPA's correlation on PBEsol's orbitals, with PAW, cutoffs of 570 eV for the orbitals and 200 eV for the response, and the DFT code's own corrections for that cutoff and for the mesh. It takes the whole slab, without spin, in a cell 24 Å high, with a shifted 2×2 mesh, and the free adsorbate in a box. The slab has Fermi–Dirac smearing of 0.1 eV.", "the functionals": "Plane-wave PAW DFT, with a dipole correction and Gaussian smearing of 0.2 eV, extrapolated to none. r²SCAN+rVV10 relaxed the slabs at a cutoff of 570 eV with a shifted 2×2 mesh, and their energies are single points with a shifted 4×4 mesh. rev-vdW-DF2, vdW-DF2 and RPBE each relaxed the lowest structure and its references again, with no search of its own (so a looser form may be lower in it) and with the slab scaled to its own lattice, at 510 eV (570 for vdW-DF2). The free adsorbate is in a box, at Γ with 0.01 eV of smearing. The DFT code's cutoffs are the middle of a smooth edge, and its single points have its search for lower electronic states. The slab's runs have no spin."}, "known_errors": {"beyond DFT": "Against 16 measured energies of NH₃ and small organic molecules on Cu, Ag, Au and Pt, RPA erred by 0.12 eV (18%) on average, and missed our marks for changes between like cases; r²SCAN+rVV10 erred by 0.22 eV (31%) in the same cases. In tests of convergence alone, a finer mesh or a higher response cutoff moved the RPA by 0.01 eV (1%) on average.", "the functionals": "Against 16 measured energies of NH₃ and small organic molecules on Cu, Ag, Au and Pt, r²SCAN+rVV10 failed our check. It missed them by 0.22 eV on average (31% of their mean), always binding too strongly, and changes between like cases by 0.22 eV (42%). The other methods' errors in the energies were 11% in rev-vdW-DF2, 34% in vdW-DF2 and 55% in RPBE (4 cases). Against the RPA on its own structures, on Cu, Ru, Mo and TiN, r²SCAN+rVV10 bound molecules more strongly by 0.42 eV on average (44%, in 38 cases), and atoms and radicals by 0.45 eV (12%, in 17). rev-vdW-DF2 did so by 21% and 13%. In 70 random cases, two searches that were at least as thorough as this one differed by over 0.05 eV in five (by up to 1.2 eV, or about 50%), and in a sixth only one of them found a minimum with the molecule whole. So a lower structure is missed in a few per cent or more. In 25 cases, 1.3 to 2 times the area moved the energy by 0.02 eV on average (1%), and 0.19 at most. On ten metallic faces two more held layers moved CO's and O's energies by 0.06 eV on average (2%), and by 0.13 at most."}, "adsorption_energy_eV": {"RPA": -0.73, "r²SCAN+rVV10": -0.99, "rev-vdW-DF2": -0.83, "vdW-DF2": -0.62, "RPBE": -0.28}, "agreement": "All the methods agree on the sign.", "structure": {"about": "In Å, from the slab's nearest atom, with z along the outward normal.", "cell_ang": [[10.07, 0.0, 0.0], [-5.035, 8.721, 0.0], [0.0, 0.0, 23.0]], "adsorbate": ["C 0.95 -0.66 2.84", "N -0.09 0.06 2.08", "H 0.93 -1.71 2.56", "H 1.93 -0.25 2.57", "H 0.80 -0.56 3.92", "H -0.09 1.04 2.33", "H -1.01 -0.30 2.32"], "nearest_atoms_of_the_slab": ["Cu 0.00 0.00 0.00", "Cu 1.27 -2.20 -0.19", "Cu 2.54 0.00 -0.18", "Cu -2.55 0.00 -0.19", "Cu -1.27 2.21 -0.19", "Cu 1.27 2.20 -0.18", "Cu -1.28 -2.20 -0.18", "Cu 3.78 -2.18 -0.16", "Cu 0.00 -4.36 -0.16", "Cu 3.77 2.18 -0.16"]}, "run_times": ["the RPA on PBEsol's orbitals, in the DFT code (71 atoms): 140 s on one H200.", "the RPA on PBEsol's orbitals, in the DFT code (64 atoms): 138 s on one H100.", "the RPA on PBEsol's orbitals, for the free adsorbate, in the DFT code (7 atoms): 20 s on one H200."]}